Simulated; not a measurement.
{"formula": "LuRe2", "space_group": "P6_3/mmc", "property": "electric field gradients and quadrupole couplings", "method": {"name": "r²SCAN", "program": "dft", "known_error": "In our tests on 74 crystals, 83 quadrupole couplings of various elements lay typically 10% from the measured ones, and within 25% four times in five, though small ones can be far off."}, "notes": ["The gradients are for atoms at rest. Vzz is the tensor's principal value of largest size. A coupling is the size of eQVzz/h, for the isotope's tabulated quadrupole moment Q (Stone, IAEA, INDC(NDS)-0833, 2021). A site's number counts its element's sites in the structure's order. The gradients are calculated with harder PAW data than usual, which can change the gradients at elements other than Re by about a tenth.", "Spin–orbit coupling is left out, which can move the gradients at and beside Lu and Re. In our tests it moved some heavy elements' by next to nothing, and Bi's in Bi₂Se₃ by over half."], "caution": "Some of these results are doubtful; see the notes after them.", "values": {"sites": {"Lu": {"Vzz_1e21_V_per_m2": 0.83, "asymmetry": 0.0, "isotope": "175Lu", "quadrupole_coupling_size_MHz": 69.7, "highest_NQR_line_MHz": 14.9}, "Re1": {"Vzz_1e21_V_per_m2": -31.5, "asymmetry": 0.0, "Vzz_axis": "along c", "isotope": "187Re", "quadrupole_coupling_size_MHz": 1479, "highest_NQR_line_MHz": 444}, "Re2": {"Vzz_1e21_V_per_m2": -17.8, "asymmetry": 0.57, "Vzz_axis": "at right angles to c", "isotope": "187Re", "quadrupole_coupling_size_MHz": 837, "highest_NQR_line_MHz": 237}}}, "structure": {"cell": {"a": 5.34, "c": 8.701}, "sites": [["Lu", "4f", "1/3", "2/3", 0.0621], ["Re", "2a", 0, 0, 0], ["Re", "6h", 0.8288, 0.6576, 0.25]], "relaxed_in": "r²SCAN", "starting_structure": "a calculated one from the Materials Project"}, "ground_state": {"method": "r²SCAN", "program": "dft", "energy_above_hull_meV_per_atom": 0, "magnetic_order": "none"}, "notes_on_the_results": {"notes": ["By Löwdin's projections, Re1's d orbitals hold 5.95 electrons, and dxy + dx²−y² − (dxz + dyz)/2 − dz² is +0.07, with z along the axis of Vzz; Re2's d orbitals hold 5.94 electrons, and dxy + dx²−y² − (dxz + dyz)/2 − dz² is +0.14, with z along the axis of Vzz. These counts move charge from anions to cations, so they compare only between sites with like neighbours, and to about 0.03 electron. A positive imbalance makes Vzz more positive, but uneven p orbitals, which aren't counted, often outweigh it.", "At Lu, a coarser mesh of k-points may change the gradient by up to a quarter, or by 0.04 × 10²¹ V/m² where it is small."]}, "run_times": {"this_property": ["r²SCAN single point with electric field gradients (12 atoms, 1,152 k-points, 800 eV cutoff): 49 s on 16 vCPUs (AMD EPYC).", "r²SCAN single point with electric field gradients (12 atoms, 486 k-points, 800 eV cutoff): 90 s on 4 vCPUs (AMD EPYC).", "r²SCAN single point (12 atoms, 486 k-points): 42 s on 4 vCPUs (AMD EPYC).", "Together these used 22 vCPU-minutes."]}}